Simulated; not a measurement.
{"formula": "Ca4InGeN2", "space_group": "Amm2", "property": "orbital make-up of the electronic states", "method": {"name": "r²SCAN, with Löwdin's projections of the states", "program": "our DFT code", "known_error": "In our tests on 61 crystals, our DFT code and VASP agreed within 0.05 eV on a centre and 1 point on a share nine times in ten, but another choice of orbitals often changes a share by 10 to 60% of itself, and typically moves a centre by 0.1 eV, or by 0.3 for an early metal's d and 0.7 for a metal's p."}, "notes": ["Our DFT code projects the states on free atoms' orbitals, made orthogonal by Löwdin's method, and our own script averages over energy, so counts and shares are approximate.", "A shell's centre is the mean energy of the middle 80% of its filled states, over all its element's atoms, and its marks are the means around their 10% and 90% points. Its count includes its share of the bonds, so a formally empty shell has one too.", "What a shell has below the lowest energy that is counted, as in the 2s bands of N, O and F, is left out, so its count can be short.", "Energies are from the Fermi level, and states are counted down to −12 eV, or −17 for In 5s and Ge 4s. A shell may have gaps between its marks, so its centre is a mean and needn't be a level. Weight in a distant band can pull a mark far out, and the centre too.", "Densities of states are of both spins, and are converged to about 5%, except beside narrow peaks and in dips. Those at the Fermi level are averaged over about 0.1 eV, so beside a steep edge they take in its tail.", "The rest of the states lies in shells that aren't named, such as most elements' outer s, or in no orbital, as between the atoms. Most metals' empty p shells aren't projected on, so their neighbours' counts and shares take in part of that weight.", "The empty d shell of Ca is projected on for the shares, and not for the counts.", "The d shell of Ca is wide enough to take in part of the neighbours' states, so its weight at the Fermi level can be too high.", "These states are calculated without spin–orbit coupling, which would split In 5p."], "values": {"filled_shells": {"In 5s": {"electrons_per_atom": 1.4, "centre_eV": -5.26, "lower_mark_eV": -8.3, "upper_mark_eV": -2.3}, "In 5p": {"electrons_per_atom": 2.3, "centre_eV": -2.19, "lower_mark_eV": -7.1, "upper_mark_eV": -0.5}, "Ge 4s": {"electrons_per_atom": 1.6, "centre_eV": -8.05, "lower_mark_eV": -9.2, "upper_mark_eV": -4.0}, "Ge 4p": {"electrons_per_atom": 3.2, "centre_eV": -1.93, "lower_mark_eV": -4.7, "upper_mark_eV": -0.6}, "N 2p": {"electrons_per_atom": 4.8, "centre_eV": -1.28, "lower_mark_eV": -2.2, "upper_mark_eV": -0.8}}, "states_at_the_fermi_level_per_eV_per_atom": 0.21, "mean_states_per_eV_per_atom_in_ranges_from_the_fermi_level": {"−1.5 to 0 eV": 0.84, "−0.3 to 0 eV": 0.18, "0 to 0.3 eV": 0.2, "0 to 1.5 eV": 0.16}, "shares_at_the_fermi_level_percent": {"Ge 4p": 35, "Ca 3d": 20, "In 5p": 20, "N 2p": 16, "In 5s": 4, "Ge 4s": 2, "the rest": 4}, "states_at_the_fermi_level_per_eV_per_atom_of_its_element": {"Ca 3d": 0.086, "In 5s": 0.065, "In 5p": 0.34, "Ge 4s": 0.028, "Ge 4p": 0.6, "N 2p": 0.13}}, "structure": {"cell": {"a": 4.831, "b": 3.502, "c": 19.567}, "sites": [["Ca", "2a", 0, 0, 0], ["Ca", "2a", 0, 0, 0.1661], ["Ca", "2b", 0.5, 0, 0.3977], ["Ca", "2b", 0.5, 0, 0.5647], ["In", "2a", 0, 0, 0.8187], ["Ge", "2b", 0.5, 0, 0.7406], ["N", "2a", 0, 0, 0.5846], ["N", "2b", 0.5, 0, 0.9782]], "relaxed_in": "r²SCAN", "starting_structure": "a calculated one from the Open Quantum Materials Database"}, "ground_state": {"method": "r²SCAN", "program": "our DFT code", "energy_above_hull_meV_per_atom": 60, "magnetic_order": "none"}, "notes_on_the_results": {"notes": ["Within 1.5 eV of the Fermi level the density of states, per eV and atom and averaged over about 0.1 eV, is highest (1.81) at −0.95 eV. It stays above half of that from −1.33 to −0.73 eV. Within 1.5 eV of the Fermi level it is lowest (0.11) at +0.35 eV."]}, "run_times": {"this_property": ["Our DFT code, r²SCAN single point with density of states, 2 runs (8 atoms, 800 k-points, 5,054-point k-mesh for the density of states): 81 to 85 s each on 16 vCPUs (AMD EPYC).", "Of these, the runs added for the analysis of the shells (methods run: r²SCAN) used 22 vCPU-minutes.", "Of these, the runs added for the analysis of the Fermi level (methods run: r²SCAN) used 23 vCPU-minutes.", "A calculation may also rest on runs that weren't added for it."]}}